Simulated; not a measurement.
{"formula": "Ca2Sn3O8", "space_group": "C2/m", "property": "band gap", "method": {"name": "HSE06, without phonons or spin–orbit coupling, but for the values that name the coupling", "program": "dft"}, "notes": ["HSE06's band edges were sought on its k-mesh, at points where the ground state's bands lie at or near their edges, and where its own levels pointed to a narrower gap. So a place that symmetry doesn't fix is usually taken from those bands, and is only rough.", "The change that spin–orbit coupling makes to the gap is from HSE06 made self-consistent with it.", "Coordinates of k are in the reciprocal axes of the conventional cell."], "values": {"band_gap_eV": 4.32, "gap_type": "indirect", "valence_top_at": "near k = (0.05, 0.53, 0.19)", "conduction_bottom_at": "Γ", "least_direct_gap_eV": 4.6, "least_direct_gap_at": "Γ", "band_gap_with_spin_orbit_eV": 4.33, "least_direct_gap_with_spin_orbit_eV": 4.61}, "structure": {"cell": {"a": 11.363, "b": 6.35, "c": 5.335, "beta": 110.64}, "sites": [["Ca", "4i", 0.2803, 0, 0.8452], ["Sn", "2a", 0, 0, 0], ["Sn", "4h", 0, 0.2619, 0.5], ["O", "4i", 0.1013, 0, 0.4138], ["O", "4i", 0.3919, 0, 0.5581], ["O", "8j", 0.1089, 0.2206, 0.8974]], "relaxed_in": "r²SCAN", "starting_structure": "a calculated one from the Materials Project"}, "ground_state": {"method": "r²SCAN", "program": "dft", "energy_above_hull_meV_per_atom": 17, "band_gap_eV": 3.28, "band_gap_with_spin_orbit_eV": 3.28, "magnetic_order": "none"}, "notes_on_the_results": {"on_the_method": {"known_error": "In our tests on crystals other than halides to which it gave 4 to 6 eV, HSE06 missed 14 measured band gaps by 0.4 eV on average, nearly always too narrow, and 28 edges of absorption by as much, either way."}}, "run_times": {"this_property": ["HSE06 single point with band energies, 3 runs (13 atoms, bands at 1 k-point): from 20 s (24 k-points) to 28 s (30 k-points) on 16 vCPUs, summing to 75 s.", "HSE06+SOC single point with band energies (13 atoms, 24 k-points, bands at 1 k-point): 93 s on 16 vCPUs (AMD EPYC).", "Together these used 45 vCPU-minutes."]}}